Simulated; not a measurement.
{"formula": "Li8Ta2O9", "space_group": "P-1", "property": "point defect", "of": {"defect": "W on Ta's site", "site": ["Ta", "2i", 0.2427, 0.129, 0.6391]}, "method": {"name": "HSE06 supercell at one k-point, with the atoms held where r²SCAN left them after a search in PBEsol, and corrected for its size", "program": "VASP 6.6.1, with our DFT code for the band gap and the permittivities, and pydefect 0.10.1 for the correction", "known_error": "Twenty donors' levels were 0.13 eV from measured ones on average, but the eight deeper than 0.1 eV were 0.3 off and the worst 1.2."}, "notes": ["Where W has a partly filled d or f shell, its levels are less sure, since its structures and spins come from semilocal functionals, and a hybrid too can misplace such a shell.", "Each charge's spin was chosen at a k-point that splits degenerate levels, and in PBEsol unless another came close there, so a higher one may be the true one. Only the nearest neighbours are listed, so longer bonds may be left out.", "Spin–orbit coupling is left out, though it is strong in the 5d shell of W, so any level or spin that involves that shell is less sure.", "The remaining notes are on the crystal's structure and ground state.", "In a wide-gap oxide of Ti, V, Nb, Ta, Mo or W, the gap in r²SCAN is typically 0 to 15% below the measured edge of absorption, by our tests."], "caution": "Some of these results are doubtful; see the notes after them.", "structure": {"cell": {"a": 5.846, "b": 8.753, "c": 15.172, "alpha": 87.21, "beta": 79.21, "gamma": 70.63}, "sites": [["Li", "2i", 0.0259, 0.1259, 0.0415], ["Li", "2i", 0.0695, 0.6217, 0.4637], ["Li", "2i", 0.0909, 0.878, 0.7354], ["Li", "2i", 0.0976, 0.4095, 0.1404], ["Li", "2i", 0.1726, 0.6242, 0.237], ["Li", "2i", 0.1753, 0.8704, 0.5369], ["Li", "2i", 0.2061, 0.3729, 0.9603], ["Li", "2i", 0.242, 0.9095, 0.3479], ["Li", "2i", 0.287, 0.6269, 0.0493], ["Li", "2i", 0.2897, 0.3757, 0.764], ["Li", "2i", 0.3292, 0.1295, 0.4459], ["Li", "2i", 0.3716, 0.8388, 0.1587], ["Li", "2i", 0.4188, 0.379, 0.5219], ["Li", "2i", 0.4405, 0.877, 0.9794], ["Li", "2i", 0.4481, 0.1237, 0.2623], ["Li", "2i", 0.4727, 0.6602, 0.6468], ["Ta", "2i", 0.0077, 0.375, 0.3487], ["Ta", "2i", 0.1403, 0.1231, 0.8558], ["Ta", "2i", 0.2427, 0.129, 0.6391], ["Ta", "2i", 0.391, 0.6254, 0.8543], ["O", "2i", 0.0223, 0.355, 0.857], ["O", "2i", 0.0361, 0.1384, 0.5549], ["O", "2i", 0.0408, 0.874, 0.2524], ["O", "2i", 0.1021, 0.3766, 0.6591], ["O", "2i", 0.1005, 0.6351, 0.9401], ["O", "2i", 0.1304, 0.1434, 0.3433], ["O", "2i", 0.1459, 0.8889, 0.0632], ["O", "2i", 0.194, 0.6238, 0.7496], ["O", "2i", 0.205, 0.3852, 0.4359], ["O", "2i", 0.2641, 0.8733, 0.8414], ["O", "2i", 0.277, 0.6128, 0.5605], ["O", "2i", 0.3088, 0.3724, 0.247], ["O", "2i", 0.3413, 0.1117, 0.9426], ["O", "2i", 0.3591, 0.8968, 0.6425], ["O", "2i", 0.4217, 0.1255, 0.7501], ["O", "2i", 0.4231, 0.3627, 0.0569], ["O", "2i", 0.4753, 0.8556, 0.441], ["O", "2i", 0.4886, 0.6056, 0.1559]], "relaxed_in": "r²SCAN", "starting_structure": "a guess, made by putting other elements into another crystal's structure, and relaxing or resizing it with learned potentials"}, "values": {"host_band_gap_eV": 5.57, "stable_charges": [1, 0, -1, -2], "transition_levels": [{"charges": "+1/0", "above_valence_band_eV": 4.01, "below_conduction_band_eV": 1.55}, {"charges": "0/-1", "above_valence_band_eV": 4.89, "below_conduction_band_eV": 0.68}, {"charges": "-1/-2", "above_valence_band_eV": 5.12, "below_conduction_band_eV": 0.45}]}, "ground_state": {"method": "r²SCAN", "program": "our DFT code", "energy_above_hull_meV_per_atom": 0, "magnetic_order": "none"}, "notes_on_the_results": {"notes": ["Charges from +1 to −3 were calculated, in a supercell of 152 atoms whose images lie 8.8 Å apart. There, at one mean-value k-point, away from Γ, VASP relaxed 22 defect structures with PBEsol, and then, with r²SCAN, the best at each charge that the defect held. A relaxation stops, often at its first step in the second functional, once it is predicted to gain under 4 meV more in the first or 8 meV in the second, and that gain is counted. One that runs out of steps may have up to 50 meV left. The size correction (after Kumagai and Oba) uses a static permittivity of 15.5 to 18.0 by axis. Of three sites it is on the one that is lowest at a charge of +1, by 0.04 and 0.11 eV in PBEsol. Its other charges were started only there, and on another site its levels may differ. Of the four sites that Ta has, only three were calculated.", "VASP then ran HSE06 on five of the defect's structures and on the perfect cell, with the atoms held. Those are the states that were stable in r²SCAN or might become so, with any other spin that lay lowest in PBEsol but that neither of the two could hold, and the hybrid hasn't tested any other charge. The valence-band top is the perfect cell's highest level, moved by r²SCAN's step from its k-point to the true top, and the gap of 5.6 eV is HSE06's by our DFT code. These values leave out spin–orbit coupling, which narrows the ground state's gap by 0.03 eV.", "As the Fermi level rises through the gap, the defect's charge goes from +1 to 0, then −1, then −2. (+1/0) lies 4.01 eV above the valence-band top and 1.55 eV below the conduction-band bottom. (0/−1) lies 4.89 eV above the valence-band top and 0.68 eV below the conduction-band bottom. (−1/−2) lies 5.12 eV above the valence-band top and 0.45 eV below the conduction-band bottom.", "Counting from the valence-band top, the study from r²SCAN's energies, in the same gap, has (+1/0) at 4.19 eV; (0/−1) at 4.95 eV; (−1/−2) at 5.12 eV.", "At a charge of +1, it has 6 O at 1.84 to 2.08 Å, where Ta had 6 O at 1.90 to 2.14 Å. At a charge of 0, with one unpaired electron and 82% of the atoms' spin on one W, it has 6 O at 1.84 to 2.14 Å, where Ta had 6 O at 1.90 to 2.14 Å. At a charge of −1, with two unpaired electrons and 80% of the atoms' spin on one W, it has 6 O at 1.94 to 2.18 Å, where Ta had 6 O at 1.90 to 2.14 Å. At a charge of −2, with one unpaired electron and 77% of the atoms' spin on one W, it has 6 O at 1.94 to 2.12 Å, where Ta had 6 O at 1.90 to 2.14 Å, and lies 0.3 Å off the site.", "At a charge of −3, HSE06 leaves a force of 0.9 eV/Å, net of any in the perfect cell, on an atom of a localised state that misses being stable by 0.27 eV, so that state might gain up to some tenths of an eV by relaxing.", "In r²SCAN another spin lay about as low at a charge of −1. The hybrid may not have been run with that spin, so such a charge may be more stable than it seems here.", "The charge −1 is stable by only 0.12 eV, which is within this method's error, so it may not be stable at all. In the study in r²SCAN, the last electron at a charge of −2 is bound hardly more deeply, if at all, than one that traps itself in the perfect crystal, which gains 0.37 eV with its self-interaction avoided. So it may belong or pass to the host, and that charge may not be stable. In such a compound of Ta, HSE06's gap may be too wide as well as too narrow, and the levels' depths err with it."]}, "run_times": {"this_property": ["Our DFT code, r²SCAN single point (76 atoms, 16 k-points): 16 s on 16 vCPUs (AMD EPYC).", "Our DFT code, HSE06 single point with band energies (76 atoms, 12 k-points, bands at 6 k-points): 6.6 min on 32 vCPUs (AMD EPYC).", "Our DFT code, r²SCAN single point with band energies (76 atoms, 30 k-points, bands at 4 k-points): 20 s on 16 vCPUs (AMD EPYC).", "Our DFT code, r²SCAN DFPT Γ-point phonons, permittivity and Born charges with their ground state (76 atoms, 16 k-points, further k-points of its own for the field's response): 7.3 min on 16 vCPUs (AMD EPYC).", "pydefect, finite-size charge corrections, 28 runs: 2 to 4 s each on 4 vCPUs, summing to 90 s.", "Its runs, timed or not, include those on the perfect crystal, and the semilocal search for the defect's structures."]}}